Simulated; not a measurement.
{"formula": "Hg4Te3Se", "space_group": "Pmn2_1", "property": "plasma frequency and Fermi velocity", "method": {"name": "r²SCAN+rVV10", "program": "The DFT code and BoltzTraP2 26.3.1", "known_error": "In our tests on 28 metals, its plasma frequencies missed the measured ones by 13% in the median and were mostly too high, most of all in the magnets Fe and FeSn, at 1.7 and 2.6 times the measured."}, "caution": "Some of these results are doubtful; see the notes after them.", "structure": {"cell": {"a": 9.084, "b": 7.853, "c": 7.461}, "sites": [["Hg", "2a", 0, 0.1489, 0], ["Hg", "2a", 0, 0.8268, 0.4817], ["Hg", "4b", 0.2422, 0.6688, 0.006], ["Te", "2a", 0, 0.1616, 0.6225], ["Te", "4b", 0.2481, 0.3293, 0.1262], ["Se", "2a", 0, 0.8292, 0.1235]], "relaxed_in": "r²SCAN+rVV10", "starting_structure": "a calculated one from the Alexandria database"}, "values": {"plasma_frequency_eV": null, "rms_fermi_velocity_1e5_m_per_s": null, "resistivity_times_mean_free_path_1e-16_ohm_m2": null}, "ground_state": {"method": "r²SCAN+rVV10", "program": "dft", "energy_above_hull_meV_per_atom": 16, "magnetic_order": "none"}, "notes_on_the_results": {"notes": ["BoltzTraP2 interpolated the bands from 8874 irreducible k-points. The sums over the Fermi surface are at 300 K, without spin–orbit coupling. The plasma frequency is Drude's, unscreened. All electrons are taken to have one mean free path λ, which isn't calculated. Correlations that make electrons heavier are left out. The figures below failed a check, so they are only a guide, and aren't given as values.", "The plasma frequency is 0.22 eV along a, 0.21 along b and 0.18 along c, with a root mean square of 0.20. The root-mean-square velocity is 3.77 × 10⁵ m/s.", "The resistivity times λ is 4900 × 10⁻¹⁶ Ω m² along a, 5700 along b and 8100 along c, with a harmonic mean of 6000. A product of over 999 isn't given as a value, since it is only rough, and the k-mesh's noise can make it far too low.", "With under 0.02 states per eV and atom at the Fermi level the sums are unsure, since the k-meshes may miss or misjudge such small pockets of carriers. The valence and conduction bands overlap by next to nothing, if at all, so the number of carriers depends strongly on the temperature.", "A plasma frequency under 0.2 eV may be mostly the k-mesh's noise.", "The remaining notes are on the crystal's structure and ground state.", "The ground state's bands, in r²SCAN+rVV10, touch or overlap only slightly, and that functional can close a real gap."]}, "run_times": {"this_property": ["r²SCAN+rVV10 single point with band energies, 19 runs (16 atoms, 96 k-points): from 21 s (bands at 36 k-points) to 6.8 min (bands at 1,479 k-points) on 16 vCPUs (AMD EPYC), summing to 63 min.", "BoltzTraP2, band interpolation and Boltzmann transport, 5 runs (16 atoms, 3 bands): from 2 s (36 irreducible k-points) to 7 s (1,280 irreducible k-points) on 4 vCPUs (Intel Xeon), summing to 15 s.", "BoltzTraP2, band interpolation and Boltzmann transport, 2 runs (16 atoms, 3 bands): 32 s (3,276 irreducible k-points) and 4.1 min (8,874 irreducible k-points) on 32 vCPUs (Intel Xeon).", "Together these used 19 vCPU-hours."]}}